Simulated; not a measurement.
{"formula": "ZrCoAs", "space_group": "Pnma", "property": "plasma frequency and Fermi velocity", "method": {"name": "r²SCAN", "program": "The DFT code and BoltzTraP2 26.3.1", "known_error": "In our tests on 28 metals, its plasma frequencies missed the measured ones by 13% in the median and were mostly too high, most of all in the magnets Fe and FeSn, at 1.7 and 2.6 times the measured."}, "notes": ["BoltzTraP2 interpolated the bands from 2288 irreducible k-points. The sums over the Fermi surface are at 300 K, without spin–orbit coupling. The plasma frequency is Drude's, unscreened. All electrons are taken to have one mean free path λ, which isn't calculated. Correlations that make electrons heavier are left out.", "These are the figures of the magnetic order that is given, and can change much with that order.", "The remaining notes are on the crystal's structure and ground state.", "r²SCAN puts the magnetic metals Cr, Fe and Co too low in energy beside many of their compounds, so one that has been made can seem unstable, most of all where that element is among its competing phases."], "caution": "Some of these results are doubtful; see the notes after them.", "structure": {"cell": {"a": 6.517, "b": 3.842, "c": 7.223}, "sites": [["Zr", "4c", 0.0158, 0.25, 0.1891], ["Co", "4c", 0.137, 0.25, 0.5628], ["As", "4c", 0.271, 0.25, 0.888]], "relaxed_in": "r²SCAN", "starting_structure": "a calculated one from the Materials Cloud three-dimensional crystals database, as copied in the data set Massive Atomic Diversity"}, "values": {"plasma_frequency_eV": 0.9, "rms_fermi_velocity_1e5_m_per_s": 1.61, "resistivity_times_mean_free_path_1e-16_ohm_m2": 109, "lowest_plasma_frequency_eV": 0.82, "highest_plasma_frequency_eV": 0.97, "resistivity_times_mean_free_path_along_best_axis_1e-16_ohm_m2": 91.7, "resistivity_times_mean_free_path_along_worst_axis_1e-16_ohm_m2": 138}, "ground_state": {"method": "r²SCAN", "program": "dft", "energy_above_hull_meV_per_atom": 35, "magnetic_order": "antiferromagnetic", "kind_of_order_is_decided_in_this_method": false}, "notes_on_the_results": {"notes": ["The plasma frequency is 0.97 eV along b, 0.89 along c and 0.82 along a, with a root mean square of 0.90.", "The resistivity times λ is 91.7 × 10⁻¹⁶ Ω m² along b, 106 along c and 138 along a, with a harmonic mean of 109.", "In this method it has few carriers, whose number rests on a slight overlap of the bands, so these figures are only rough.", "The remaining notes are on the crystal's structure and ground state.", "The crystal lies 35 meV per atom above another structure of this formula, one built by analogy with a form of ZrIrAs, in space group F-43m.", "The magnetic order is undecided, since the lowest states are too close to rank with confidence. DFT often gives a metal weak moments that the real one lacks, so this one's may not be real.", "The ground state's bands, in r²SCAN, touch or overlap only slightly, and that functional can close a real gap."]}, "run_times": {"this_property": ["r²SCAN single point with band energies, 11 runs (12 atoms, 500 k-points, spin-polarised): from 31 s (bands at 124 k-points) to 77 s (bands at 572 k-points) on 16 vCPUs (AMD EPYC), summing to 10 min.", "BoltzTraP2, band interpolation and Boltzmann transport, 4 runs (12 atoms, 14 bands): from 5 s (124 irreducible k-points) to 36 s (2,288 irreducible k-points) on 4 vCPUs (AMD EPYC), summing to 53 s.", "Together these used 2.8 vCPU-hours."]}}